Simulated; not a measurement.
{"series": "dissociative adsorption, as the crystal changes (reaction: SiHCl₃(g) → SiHCl₂* + Cl*; face: (111)-2×2 with adatoms; cover of the other sites: none; site: an adatom and the nearest rest atom)", "what_changes": "the crystal", "about": "These values are gathered from the members' own records, and the series may have further members that aren't given here. A pair of members is compared in the methods that have both. The methods disagree on it if two put it in opposite orders, each by more than any stated margin, and it's otherwise too close to tell if one is within that margin. Signs are counted likewise. A percentage is null where the mean size is within the margin. Agreement between methods doesn't show that they're right.", "quantities": [{"quantity": "the adsorption energy, in eV", "methods_and_checks": ["Plane-wave PAW DFT on slabs in the DFT code, with no zero-point terms. A learned potential proposed the structures, r²SCAN+rVV10 converged them, and any other method is a single point on those. This sort of step missed our check against measurements. Against 3 measured activation energies of hydrides' and HCl's sticking on Si(001) and Ge(001), with zero-point terms added and the lowest of our mechanisms for each, r²SCAN+rVV10 was off by 0.33 eV on average (98% of their mean size), and too low in each. On the same structures the error was 0.26 eV (77%) in HSE06-D3(BJ), 0.21 eV (62%) in rev-vdW-DF2, 0.19 eV (57%) in RPBE. An apparent activation energy of sticking is only a rough measure of the saddle's energy from the gas. RPBE has no dispersion term, so can put a state that dispersion binds, as it does a large adsorbed molecule, far too high. The methods' agreement is therefore also counted without it."], "members": [{"member": "Ge, at an adatom and the nearest rest atom (bare Ge and bare Ge)", "note": "Its reaction energy is for the product in which SiHCl₂ goes to the Ge rest atom and Cl to the Ge adatom, and its other values are for a path on which SiHCl₂ goes to the Ge adatom and Cl to the Ge rest atom.", "r²SCAN+rVV10": -0.46, "HSE06-D3(BJ)": -0.64, "rev-vdW-DF2": -0.41, "RPBE": 0.29}, {"member": "Si, at an adatom and the nearest rest atom (bare Si and bare Si)", "note": "Its own record lists a doubt. Its reaction energy is for the product in which SiHCl₂ goes to the Si rest atom and Cl to the Si adatom, and its other values are for a path on which SiHCl₂ goes to the Si adatom and Cl to the Si rest atom.", "r²SCAN+rVV10": -0.42, "HSE06-D3(BJ)": -0.6, "rev-vdW-DF2": -0.43, "RPBE": 0.23}], "agreement": {"margin": 0.03, "all methods but RPBE": {"on_each_member's_sign": {"agree": 2, "disagree": 0}, "on_each_pair's_order": {"agree": 0, "disagree": 0, "too_close_to_tell": 1}}, "all methods": {"on_each_member's_sign": {"agree": 0, "disagree": 2}, "on_each_pair's_order": {"agree": 0, "disagree": 1}}, "HSE06-D3(BJ) against r²SCAN+rVV10": {"on_each_member's_sign": {"agree": 2, "disagree": 0}, "on_each_pair's_order": {"agree": 1, "disagree": 0}, "mean_difference": -0.18, "mean_absolute_difference_as_percent_of_the_mean_size": 40.9, "mean_absolute_difference_in_changes_between_members_as_percent_of_their_mean_size": 0.0}, "rev-vdW-DF2 against r²SCAN+rVV10": {"on_each_member's_sign": {"agree": 2, "disagree": 0}, "on_each_pair's_order": {"agree": 0, "disagree": 0, "too_close_to_tell": 1}, "mean_difference": 0.02, "mean_absolute_difference_as_percent_of_the_mean_size": 6.8, "mean_absolute_difference_in_changes_between_members_as_percent_of_their_mean_size": 150.0}, "RPBE against r²SCAN+rVV10": {"on_each_member's_sign": {"agree": 0, "disagree": 2}, "on_each_pair's_order": {"agree": 0, "disagree": 1}, "mean_difference": 0.7, "mean_absolute_difference_as_percent_of_the_mean_size": 159.1, "mean_absolute_difference_in_changes_between_members_as_percent_of_their_mean_size": 250.0}}}, {"quantity": "the reaction energy, in eV", "methods_and_checks": ["Plane-wave PAW DFT on slabs in the DFT code, with no zero-point terms. A learned potential proposed the structures, r²SCAN+rVV10 converged them, and any other method is a single point on those. This sort of step missed our check against measurements. Against 3 measured activation energies of hydrides' and HCl's sticking on Si(001) and Ge(001), with zero-point terms added and the lowest of our mechanisms for each, r²SCAN+rVV10 was off by 0.33 eV on average (98% of their mean size), and too low in each. On the same structures the error was 0.26 eV (77%) in HSE06-D3(BJ), 0.21 eV (62%) in rev-vdW-DF2, 0.19 eV (57%) in RPBE. An apparent activation energy of sticking is only a rough measure of the saddle's energy from the gas. RPBE has no dispersion term, so can put a state that dispersion binds, as it does a large adsorbed molecule, far too high. The methods' agreement is therefore also counted without it."], "members": [{"member": "Ge, at an adatom and the nearest rest atom (bare Ge and bare Ge)", "note": "Its reaction energy is for the product in which SiHCl₂ goes to the Ge rest atom and Cl to the Ge adatom, and its other values are for a path on which SiHCl₂ goes to the Ge adatom and Cl to the Ge rest atom.", "r²SCAN+rVV10": -1.1, "HSE06-D3(BJ)": -1.4, "rev-vdW-DF2": -0.86, "RPBE": -0.25}, {"member": "Si, at an adatom and the nearest rest atom (bare Si and bare Si)", "note": "Its own record lists a doubt. Its reaction energy is for the product in which SiHCl₂ goes to the Si rest atom and Cl to the Si adatom, and its other values are for a path on which SiHCl₂ goes to the Si adatom and Cl to the Si rest atom.", "r²SCAN+rVV10": -2.18, "HSE06-D3(BJ)": -2.52, "rev-vdW-DF2": -2.03, "RPBE": -1.34}], "agreement": {"margin": 0.03, "all methods but RPBE": {"on_each_member's_sign": {"agree": 2, "disagree": 0}, "on_each_pair's_order": {"agree": 1, "disagree": 0}}, "all methods": {"on_each_member's_sign": {"agree": 2, "disagree": 0}, "on_each_pair's_order": {"agree": 1, "disagree": 0}}, "HSE06-D3(BJ) against r²SCAN+rVV10": {"on_each_member's_sign": {"agree": 2, "disagree": 0}, "on_each_pair's_order": {"agree": 1, "disagree": 0}, "mean_difference": -0.32, "mean_absolute_difference_as_percent_of_the_mean_size": 19.5, "mean_absolute_difference_in_changes_between_members_as_percent_of_their_mean_size": 3.7}, "rev-vdW-DF2 against r²SCAN+rVV10": {"on_each_member's_sign": {"agree": 2, "disagree": 0}, "on_each_pair's_order": {"agree": 1, "disagree": 0}, "mean_difference": 0.195, "mean_absolute_difference_as_percent_of_the_mean_size": 11.9, "mean_absolute_difference_in_changes_between_members_as_percent_of_their_mean_size": 8.3}, "RPBE against r²SCAN+rVV10": {"on_each_member's_sign": {"agree": 2, "disagree": 0}, "on_each_pair's_order": {"agree": 1, "disagree": 0}, "mean_difference": 0.845, "mean_absolute_difference_as_percent_of_the_mean_size": 51.5, "mean_absolute_difference_in_changes_between_members_as_percent_of_their_mean_size": 0.9}}}]}